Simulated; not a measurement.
{"formula": "Zr2Nb2Au", "space_group": "I4/mmm", "property": "optical response and colour of a metal", "method": {"name": "r²SCAN", "program": "dft", "known_error": "In our tests on 21 metals, its reflectance near 633 nm missed the measured one by 4 percentage points in the median, but by 19 to 28 in copper, TiN and AuAl₂, and in an earlier test by 38 in VN."}, "notes": ["The spectrum is that of independent particles, without local fields or spin–orbit coupling. The free electrons' damping isn't calculated, but taken as 0.1 eV. The transitions between bands are smeared by 0.1 eV, and their lifetimes, which would smooth peaks and dips, are left out.", "A reflectance is a flat surface's at normal incidence, and the colour is that of its mirror reflection in daylight. They and ε are means over polarisations. The film is free-standing and has that mean ε, and the sunlight is AM1.5G. The sphere is far smaller than the wavelength, and a value for a range is a mean over photon energy.", "r²SCAN puts the filled d bands of Au too high, so any transitions from them begin too low, in a true metal by some tenths of an eV.", "The lowest plasmon is taken as the first energy at which ε₁ rises through zero with an ε₂ under 2, or under 5 if that zero is sharp. The strongest peak of energy loss can lie far higher. Over 8 eV ε₁ often grazes zero, so the plasmon can be many eV wide, and another zero could have counted. Its energy hasn't been tested against measurement."], "values": {"unscreened_plasma_energy_of_free_electrons_eV": 4.39, "least_unscreened_plasma_energy_over_polarisations_eV": 3.6, "polarisation_of_plasmon_and_onset": "across c", "lowest_plasmon_eV": 11.11, "interband_onset_eV": null, "reflectance_percent": {"450 nm": 55, "550 nm": 60, "633 nm": 63, "650 nm": 63}, "permittivity_at_633_nm": {"ε1": -6.5, "ε2": 27}, "interband_ε2": {"0.5 eV": 99, "0.75 eV": 75, "1 eV": 45, "1.25 eV": 27, "1.5 eV": 31, "2 eV": 26, "3 eV": 15, "5 eV": 14}, "plasmonic_quality_−ε1/ε2_at_633_nm": 0.24, "colour_CIELAB": {"L*": 82, "a*": 0, "b*": 5, "C*": 5}, "sunlight_absorbed_by_an_opaque_piece_percent": 36, "daylight_through_a_10_nm_film_percent": 19, "width_of_hyperbolic_range_eV": 0.0, "absorption_of_a_small_sphere_in_water_um2_per_um3": {"400 to 700 nm": 14, "700 to 1350 nm": 4.3}, "mean_interband_ε2_from_800_to_2500_nm": 52}, "structure": {"cell": {"a": 3.408, "c": 16.866}, "sites": [["Zr", "4e", 0, 0, 0.3975], ["Nb", "4e", 0, 0, 0.2056], ["Au", "2a", 0, 0, 0]], "relaxed_in": "r²SCAN", "starting_structure": "a guess, made by putting other elements into another crystal's structure, and relaxing or resizing it with learned potentials"}, "ground_state": {"method": "r²SCAN", "program": "dft", "energy_above_hull_meV_per_atom": 2, "magnetic_order": "none"}, "notes_on_the_results": {"notes": ["The DFT code found the electrons' ground state again for the spectrum, with its own PAW datasets, at the structure that an earlier build had relaxed. The spectrum's ε₁ includes, at each photon energy, the part from the empty bands above those that are summed, and from the atoms' cores where their datasets allow that.", "The free electrons' plasma energy is 4.39 eV (4.7 across c and 3.6 along c). The plasmon is given for light polarised across c, where the crystal conducts best. That polarisation's ε₁ first rises through zero at 1.48 eV, but with an ε₂ of 31 that is too damped to count as a plasmon. The lowest zero that is sharp, or has little loss, is the plasmon at 11.11 eV.", "Up to 8 eV, the mean ε₂ of the transitions between bands has a local peak of 14 at 4.9 eV. For light polarised across c, the ε₂ of the transitions between bands is already over 1 at 0.3 eV, the lowest energy that is looked at, so no onset is given. A clear window, in which it stays under 1 just above the plasmon, is looked for only where the plasmon lies under 5 eV.", "At 633 nm, depending on the polarisation, it reflects 65% across c and 58% along c, a contrast of 7 points.", "Between 0.5 and 5 eV, a small sphere of it in water absorbs with its most prominent peak at 4.48 eV, where its cross-section for each volume is 46 μm² per μm³ and ε is −2.3 + 8.9i for the polarisation that absorbs most. The sphere's plasmon needs ε₁ near −3.5 and a small ε₂.", "From 2.88 eV to 3.38 eV, ε₁ is negative for one polarisation and positive for another, and that is the widest of several such stretches. But to count as hyperbolic it has to be larger in size than ε₂ in both, and no such range is 0.05 eV wide. Within that stretch it comes nearest at 2.96 eV, where ε is −3.3 + 15i across c and 1.5 + 15i along c.", "ε₁ only grazes zero at the plasmon of 11.11 eV, so a small change in ε₁ would remove that crossing. At energies just above the plasmon it stays under 0.02, and it turns negative again at 11.24 eV. Its widest positive stretch after that is from 17.45 eV to the spectrum's end, at 24.00 eV."]}, "run_times": {"this_property": ["r²SCAN single point with independent-particle optics (5 atoms, 675 k-points, 51 empty bands, k·p interpolation between the k-points): 55 s on 16 vCPUs (Intel Xeon)."]}}